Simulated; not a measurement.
{"formula": "YRhIrB2", "space_group": "I-4m2", "property": "optical response and colour of a metal", "method": {"name": "r²SCAN", "program": "dft", "known_error": "In our tests on 21 metals, its reflectance near 633 nm missed the measured one by 4 percentage points in the median, but by 19 to 28 in copper, TiN and AuAl₂, and in an earlier test by 38 in VN."}, "notes": ["The spectrum is that of independent particles, without local fields or spin–orbit coupling. The free electrons' damping isn't calculated, but taken as 0.1 eV. The transitions between bands are smeared by 0.1 eV, and their lifetimes, which would smooth peaks and dips, are left out.", "A reflectance is a flat surface's at normal incidence, and the colour is that of its mirror reflection in daylight. They and ε are means over polarisations. The film is free-standing and has that mean ε, and the sunlight is AM1.5G. The sphere is far smaller than the wavelength, and a value for a range is a mean over photon energy.", "The lowest plasmon is taken as the first energy at which ε₁ rises through zero with an ε₂ under 2, or under 5 if that zero is sharp. The strongest peak of energy loss can lie far higher. Over 8 eV ε₁ often grazes zero, so the plasmon can be many eV wide, and another zero could have counted. Its energy hasn't been tested against measurement."], "structure": {"cell": {"a": 3.833, "c": 9.445}, "sites": [["Y", "2a", 0, 0, 0], ["Rh", "2c", 0, 0.5, 0.25], ["Ir", "2d", 0, 0.5, 0.75], ["B", "4e", 0, 0, 0.3541]], "relaxed_in": "r²SCAN", "starting_structure": "a calculated one from the Alexandria database"}, "values": {"unscreened_plasma_energy_of_free_electrons_eV": 5.02, "least_unscreened_plasma_energy_over_polarisations_eV": 4.47, "polarisation_of_plasmon_and_onset": "along c", "lowest_plasmon_eV": 10.98, "interband_onset_eV": null, "reflectance_percent": {"450 nm": 41, "550 nm": 42, "633 nm": 45, "650 nm": 47}, "permittivity_at_633_nm": {"ε1": 4.4, "ε2": 14}, "interband_ε2": {"0.5 eV": 15, "0.75 eV": 16, "1 eV": 18, "1.25 eV": 14, "1.5 eV": 11, "2 eV": 14, "3 eV": 12, "5 eV": 7.5}, "colour_CIELAB": {"L*": 71, "a*": 2, "b*": 1, "C*": 2}, "sunlight_absorbed_by_an_opaque_piece_percent": 49, "daylight_through_a_10_nm_film_percent": 33, "width_of_hyperbolic_range_eV": 0.0, "absorption_of_a_small_sphere_in_water_um2_per_um3": {"400 to 700 nm": 17, "700 to 1350 nm": 7.8}, "mean_interband_ε2_from_800_to_2500_nm": 15}, "ground_state": {"method": "r²SCAN", "program": "dft", "energy_above_hull_meV_per_atom": 54, "magnetic_order": "none"}, "notes_on_the_results": {"notes": ["The free electrons' plasma energy is 5.02 eV (4.5 across c and 6.0 along c). The plasmon is given for light polarised along c, where the crystal conducts best. That polarisation's ε₁ first rises through zero at 2.06 eV, but with an ε₂ of 6.3 that is too damped to count as a plasmon. The lowest zero that is sharp, or has little loss, is the plasmon at 10.98 eV.", "Up to 8 eV, the mean ε₂ of the transitions between bands has local peaks of 18 at 1.0 eV, 14 at 2.0 eV and 8.6 at 6.2 eV. For light polarised along c, the ε₂ of the transitions between bands is already over 1 at 0.3 eV, the lowest energy that is looked at, so no onset is given. A clear window, in which it stays under 1 just above the plasmon, is looked for only where the plasmon lies under 5 eV.", "At 633 nm, by axis, ε is 7.4 + 18i across c and −1.6 + 6.2i along c. Depending on the polarisation, it reflects 47% across c and 41% along c, a contrast of 6 points.", "The absorption of a small sphere of it in water has no strong, clear peak between 0.5 and 5 eV, but rises to 42 μm² per μm³ by 5 eV. The sphere's plasmon needs ε₁ near −3.5 and a small ε₂.", "From 1.20 eV to 2.05 eV, ε₁ is negative for one polarisation and positive for another, and that is the widest of several such stretches. But to count as hyperbolic it has to be larger in size than ε₂ in both, and no such range is 0.05 eV wide. Within that stretch it comes nearest at 1.60 eV, where ε is 9.7 + 13i across c and −8.4 + 9.3i along c."]}, "run_times": {"this_property": ["r²SCAN single point with independent-particle optics (5 atoms, 864 k-points, 65 bands, k·p interpolation between the k-points): 41 s on 4 vCPUs (AMD EPYC)."]}}